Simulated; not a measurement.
{"formula": "MgTaMoO6", "space_group": "P4_2nm", "property": "Bader charges", "method": {"name": "r²SCAN+U (U = 2.7 eV on Mo), with Bader's analysis of the density", "program": "our DFT code", "known_error": "In our tests on over 100 crystals, our DFT code's and VASP's mean charges of an element differed by 0.01 e in the median, and by about 0.3 e at most, in perchlorates, where our DFT code's match a calculation with all the electrons."}, "notes": ["A Bader charge is not an oxidation state: in a salt it's usually smaller, and in an alloy it also counts how the atoms share the space.", "Our own script averages the atoms' charges, and gives any maximum of the density on a bond between two like atoms of a non-metal or metalloid to those atoms.", "The values leave out spin–orbit coupling.", "The remaining notes are on the crystal's structure and ground state.", "The gap in r²SCAN+U may be too narrow, but a U on Mo or W can also open a gap in a crystal that is really a metal.", "r²SCAN+U can choose the wrong magnetic order, or give one to a crystal that really has none.", "A U can give moments to a compound with one d electron that really has none, as it does the metal SrVO₃, and VO₂, whose ions really pair."], "caution": "The crystal's structure or ground state is in some doubt; see the notes after the results.", "values": {"mean_charges_e": {"Mg": 1.77, "Ta": 3.05, "Mo": 2.71, "O": -1.26}, "mean_basin_volumes_Å3": {"Mg": 4.7, "Ta": 9.0, "Mo": 9.4, "O": 13.0}}, "structure": {"cell": {"a": 4.656, "c": 9.31}, "sites": [["Mg", "2a", 0, 0, 0], ["Ta", "2a", 0, 0, 0.3402], ["Mo", "2a", 0, 0, 0.6684], ["O", "4c", 0.1922, 0.1922, 0.4992], ["O", "4c", 0.2029, 0.2029, 0.8272], ["O", "4c", 0.2103, 0.2103, 0.1762]], "relaxed_in": "r²SCAN+U (U = 2.7 eV on Mo)", "starting_structure": "a calculated one from the Alexandria database"}, "ground_state": {"method": "r²SCAN+U", "program": "our DFT code", "energy_above_hull_meV_per_atom": 43, "magnetic_order": "ferromagnetic", "kind_of_order_is_decided_in_this_method": false}, "notes_on_the_results": {"notes": ["The remaining notes are on the crystal's structure and ground state.", "The magnetic order is undecided, since the lowest states are too close to rank with confidence.", "The gap depends on the order: in r²SCAN+U and on the same k-points, another state, with opposed spins and no net moment, has a gap that is 0.17 eV wider."]}, "run_times": {"this_property": ["Our DFT code, r²SCAN+U single point with Bader charges (18 atoms, 196 k-points, spin-polarised): 48 s on 4 vCPUs (AMD EPYC)."]}}